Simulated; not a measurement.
{"formula": "LiBaSbS3", "space_group": "Pbam", "property": "band gap", "method": {"name": "HSE06, without phonons or spin–orbit coupling, but for the values that name the coupling", "program": "dft", "known_error": "In our tests on 150 semiconductors to which it gave 1 to 4 eV, HSE06 missed the measured gap by 0.3 eV on average, and was up to about 1 eV too narrow in ionic ones."}, "notes": ["HSE06's band edges were sought on its k-mesh, at points where the ground state's bands lie at or near their edges, and where its own levels pointed to a narrower gap. So a place that symmetry doesn't fix is usually taken from those bands, and is only rough.", "The change that spin–orbit coupling makes to the gap is from HSE06 made self-consistent with it.", "Coordinates of k are in the reciprocal axes of the conventional cell."], "values": {"band_gap_eV": 2.71, "gap_type": "indirect", "valence_top_at": "zone-boundary point k = (0, 0, 0.5)", "conduction_bottom_at": "near k = (0.17, 0, 0)", "least_direct_gap_eV": 2.79, "least_direct_gap_at": "near k = (0.11, 0, 0)", "band_gap_with_spin_orbit_eV": 2.7, "least_direct_gap_with_spin_orbit_eV": 2.76}, "structure": {"cell": {"a": 11.675, "b": 12.204, "c": 8.768}, "sites": [["Li", "8i", 0.2347, 0.1873, 0.245], ["Ba", "4g", 0.0057, 0.3331, 0], ["Ba", "4h", 0.1736, 0.9796, 0.5], ["Sb", "4g", 0.1995, 0.9655, 0], ["Sb", "4h", 0.0016, 0.2873, 0.5], ["S", "4g", 0.236, 0.7683, 0], ["S", "4h", 0.2084, 0.7254, 0.5], ["S", "8i", 0.0259, 0.1568, 0.2906], ["S", "8i", 0.1656, 0.5066, 0.205]], "relaxed_in": "r²SCAN+rVV10", "starting_structure": "a measured one from the Crystallography Open Database"}, "ground_state": {"method": "r²SCAN+rVV10", "program": "dft", "energy_above_hull_meV_per_atom": 0, "band_gap_eV": 2.2, "band_gap_with_spin_orbit_eV": 2.18, "magnetic_order": "none"}, "run_times": {"this_property": ["HSE06 single point with band energies, 2 runs (48 atoms, 4 k-points): 36 s (bands at 2 k-points) and 1.8 min (bands at 8 k-points) on 32 vCPUs.", "HSE06+SOC single point with band energies (48 atoms, 4 k-points, bands at 2 k-points): 7.1 min on 32 vCPUs (Intel Xeon).", "Together these used 5.1 vCPU-hours."]}}